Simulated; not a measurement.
{"film": "amorphous In–Zn oxide (In:Zn = 1:1)", "defect": "one added H", "method": "Plane-wave PAW DFT in VASP 6.6.1, with the potentials In_d, Ga_d_GW, Zn, O and H, at 450 eV, in a periodic amorphous cell of about 72 metal atoms, made self-consistent at the one k-point (¼, ¼, ¼). Each run begins with a rough one in PBEsol, which in a charged cell gives a BRMIX warning, as it starts from neutral atoms. Every run is a single point at a structure that r²SCAN relaxed in our DFT code, in a cell that a learned potential had quenched. A defect's structure is a minimum from a search about one site. It needn't be the lowest there, nor its charge the stable one. The cell has one defect for about 100 O, and a uniform background cancels any charge. Its O are matched to the perfect film's by the least movement, which also names any vacant site, and a distance from the defect is from the nearest of that site and its H. r²SCAN and LAK are meta-GGAs, and HSE06 is a screened hybrid. A shift is a core electron's binding energy, as XPS sees it, less its element's mean in the perfect cell. An initial-state shift has no hole, and is that of the depth of r²SCAN's 1s level, for the metals too. A shift with the hole comes from the cost in total energy of taking an electron from one atom's O 1s, In 3d, Ga 2p or Zn 2p shell and out of the cell, while the valence electrons relax, without spin, and the atoms and the other core electrons are held. That cost less the 1s level's depth is set against its mean over eight O, or two atoms of that metal, drawn at random from the perfect cell, and the difference is added to the initial-state shift. A defect's cell is aligned with the perfect one on the levels of the half of the atoms that lie furthest from the defect. The atoms described are any hydroxyl's O, the nearest metal to any H on metal and, where electrons are trapped, the nearby metal or pair of metals whose spheres gain most s electrons in r²SCAN. Beside an H, those must also match the metals that hold the electrons in our DFT code. If that leaves no O or no metal, the most changed one is added, which is that within 4 Å whose 1s level the defect moves most, up or down. In, Ga and Zn count as bonded to O within 2.65, 2.35 and 2.5 Å, and to H within 2.45, 2.2 and 2.25, and H to O within 1.3.", "film's_making": "The film is modelled by 7 cubic, periodic and stoichiometric cells of 162 atoms, with no surface and no hydrogen of their own. A learned potential cooled each from a melt, at 10 K/ps from 1,900 to 700 K, at no pressure. 5 more of this film's cells were dropped for beginning to crystallise. r²SCAN relaxed the cells to zero pressure, though a cube keeps a shear stress of about 1 GPa, and aged them: it put a vacancy (neutral, and +2) or a proton at each O, or a hydride beside each metal atom, relaxed, undid that and relaxed again, and kept any form that was over 0.04 eV lower with no O–O or metal–metal bond. A wider search can still find lower ones. A sputtered or ALD film isn't made so, and its structure may differ.", "known_errors": "An initial-state shift can have the wrong sign beside a defect: in our first 450 or so defects, r²SCAN's hole added 0.4 to 1.0 eV at a hydroxyl, and took 0.3 to 1.0 eV from a metal with trapped electrons, 0.2 ± 0.1 from a hydride's metal and 0.1 ± 0.2 from an O beside a vacancy. Beside a charged defect that was alone, with no free carriers, the shifts would be roughly 0.2 eV higher for each positive charge and lower for each negative one, which can be 100% of them, and that isn't added. The few drawn atoms leave the zero of the shifts with a hole unsure by about 0.04 eV, or 8% of a shift of 0.5 eV. In five defects' cells, a cutoff of 600 eV or four k-points moved r²SCAN's shifts by at most 0.01 eV, or 2% of their mean size. Between gases, such shifts were within about 5% of those of PySCF with all electrons, though each metal had only two or three gases. No larger cell was tried, and no second code has repeated a film.", "lab_check": "Against hydroxyls' measured O 1s shifts in eight crystalline hydroxides and oxyhydroxides, r²SCAN's were 14% (0.16 eV) off on average, mostly too small, which passes our bar of 25%. LAK's and HSE06's were 12% off. In amorphous InGaZnO₄, ZnGa₂O₄ and ZnAl₂O₄, seven separations of O 1s from a metal's line, less the same in that metal's own oxide, were 92% (0.23 eV) off in r²SCAN, which misses that bar, though the sources themselves scatter by 0.1 to 0.3 eV. The shifts of metal–metal bonds in GaSe and InSe had the right sign and were 33% too small, but are too few for a test. No shift at a vacancy or a hydride was checked.", "series": "XPS shifts: added H atoms in amorphous In–Zn oxide (In:Zn = 1:1)", "cell": {"name": "cell 3, site 123", "atoms_with_no_defect": "In36 Zn36 O90", "side_Å": 12.68, "film's_density_g/cm³": 6.32}, "charge": "+1", "hydrogen_is": "a hydroxyl", "atoms_within_4_Å_of_the_defect_or_described_below,_by_their_numbers_in_this_cell,_xyz_in_Å": "H 162: 0.00 0.00 0.00; O 91: -0.22 -0.35 -0.94; O 82: 0.44 0.56 1.28; Zn 57: -1.57 -1.59 -0.24; Zn 49: -0.46 1.58 -1.62; In 6: 2.35 -0.15 0.57; Zn 40: 0.63 2.50 0.98; O 121: 1.67 -2.16 0.64; O 125: -2.26 -0.92 1.47; In 13: -0.73 -0.02 2.83; Zn 56: 0.83 -2.56 -1.19; O 76: 2.38 1.90 -0.05; O 112: 1.07 1.37 -2.80; O 123: -0.28 3.25 -0.64; Zn 44: 0.79 -0.45 -3.39; O 83: -2.23 1.55 -2.37; O 160: -1.11 -3.20 -1.26; O 142: -3.36 -1.16 -0.97; O 134: 1.80 -1.97 -2.73; O 157: 3.79 -0.30 -1.01; In 18: 2.97 1.73 -2.00; O 93: -0.59 -2.01 3.40", "atoms": [{"line": "O 1s of atom 91", "is": "a hydroxyl's O", "neighbours_(and_how_many_O_each_metal_has)": "Zn at 1.97 Å (4 O), Zn at 2.06 Å (4 O), Zn at 2.46 Å (5 O); H at 1.024 Å", "from_the_defect_Å": 1.02, "in_the_perfect_film": "Zn at 1.94 Å (4 O), Zn at 2.06 Å (4 O), Zn at 2.16 Å (5 O), Zn at 2.19 Å (5 O), In at 2.36 Å (6 O)", "moved_from_there_Å": 0.44, "initial-state_shift_in_r²SCAN_eV": 0.15, "of_which_the_change_from_the_perfect_film_eV": 0.51, "shift_with_the_hole_eV": {"r²SCAN": 0.65, "LAK": 0.75, "HSE06": 0.64}}, {"line": "In 3d of atom 6", "is": "the most changed metal within 4 Å", "neighbours": "O at 2.11, 2.12, 2.14, 2.15 and 2.16 Å; nearest metal Zn at 3.19 Å", "from_the_defect_Å": 2.42, "in_the_perfect_film": "O at 2.11, 2.13, 2.17, 2.22, 2.23 and 2.36 Å; nearest metal Zn at 3.11 Å", "moved_from_there_Å": 0.42, "initial-state_shift_in_r²SCAN_eV": 0.01, "of_which_the_change_from_the_perfect_film_eV": 0.42, "shift_with_the_hole_eV": {"r²SCAN": 0.07, "LAK": 0.03, "HSE06": 0.05}}], "other_atoms_within_4_Å": {"columns": "the atom (and its neighbours), its distance from the defect in Å, its initial-state shift in r²SCAN, and the change in that from the perfect film, in eV", "rows": ["O 82 (In2Zn) 1.47 -0.24 0.54", "Zn 57 (4 O) 2.25 0.26 -0.01", "Zn 49 (4 O) 2.31 -0.11 0.06", "Zn 40 (5 O) 2.76 -0.50 0.15", "O 121 (In2Zn2) 2.80 0.30 0.29", "O 125 (In2Zn2) 2.85 0.28 0.18", "In 13 (5 O) 2.92 -0.27 0.19", "Zn 56 (5 O) 2.94 0.04 0.20", "O 76 (In3Zn) 3.05 -0.41 0.21", "O 112 (InZn3) 3.29 0.22 0.28", "O 123 (InZn3) 3.32 -0.01 0.15", "Zn 44 (4 O, was 5 O) 3.51 -0.04 0.25", "O 83 (In2Zn2) 3.60 0.08 0.12", "O 160 (In2Zn2) 3.61 0.32 0.25", "O 142 (InZn3) 3.68 0.44 0.04", "O 134 (Zn4) 3.82 0.03 0.27", "O 157 (In2Zn2) 3.93 0.00 0.20", "In 18 (5 O) 3.98 -0.19 0.15", "O 93 (In4) 3.99 0.22 0.02"]}, "initial-state_shifts_in_r²SCAN_of_the_cell's_89_O_other_than_a_hydroxyl's": {"mean_change_from_the_perfect_film_of_the_12_within_4_Å_eV": 0.21, "greatest_eV": {"here": 0.88, "at_the_same_sites_in_the_perfect_film": 0.83}, "number_over_+0.8_eV": {"here": 1, "at_the_same_sites_in_the_perfect_film": 1}}, "rough_addition_to_the_shifts_beside_the_defect_if_it_were_alone,_with_no_background_or_free_carriers,_as_a_point_charge_in_the_film's_calculated_static_permittivity_eV": 0.18, "mean_seconds_for_one_hole_on_16_vCPUs,_with_the_last_two_starting_from_r²SCAN's_orbitals": {"the start in PBEsol": 314, "r²SCAN": 656, "LAK": 513, "HSE06": 2681}, "run_times": ["r²SCAN ground state, with core levels and field gradients, in VASP, 2 runs (162 to 163 atoms): 586 to 647 s each on 16 vCPUs (AMD EPYC).", "single points with a core hole in r²SCAN, then LAK, then HSE06, in VASP, 2 runs (163 atoms): 3,714 to 4,616 s each on 16 vCPUs (AMD EPYC).", "LAK ground state, with core levels and field gradients, in VASP (163 atoms): 1,006 s on 16 vCPUs (Intel Xeon).", "HSE06 ground state, with core levels and field gradients, in VASP (163 atoms): 3,019 s on 16 vCPUs (AMD EPYC)."]}